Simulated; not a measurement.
{"formula": "Ba2AuSnSe5", "space_group": "Cmc2_1", "property": "Mössbauer parameters", "of": {"nucleus": "119Sn"}, "method": {"name": "r²SCAN+rVV10", "program": "dft", "known_error": "In our tests its isomer shifts missed 27 measured ones by 0.12 mm/s on average, and its splittings were typically a quarter off, and too large for tin(II)."}, "notes": ["The parameters are for atoms at rest. The splitting has the sign of eQVzz, for the excited nucleus's tabulated quadrupole moment Q of −132 mb (Stone, IAEA, INDC(NDS)-0833, 2021).", "The isomer shift is against CaSnO₃ or SnO₂, from the density at the nucleus by a straight line that is fitted to measured shifts. How well it ranks similar crystals hasn't been tested.", "Spin–orbit coupling is left out, which can move the gradients at and beside Au and Sn. In our tests it moved some heavy elements' by next to nothing, and Bi's in Bi₂Se₃ by over half."], "structure": {"cell": {"a": 4.103, "b": 19.669, "c": 12.68}, "sites": [["Ba", "4a", 0, 0.1204, 0], ["Ba", "4a", 0, 0.1228, 0.3962], ["Au", "4a", 0, 0.4557, 0.1155], ["Sn", "4a", 0, 0.2179, 0.698], ["Se", "4a", 0, 0.0782, 0.7184], ["Se", "4a", 0, 0.286, 0.0505], ["Se", "4a", 0, 0.2883, 0.3442], ["Se", "4a", 0, 0.3521, 0.6981], ["Se", "4a", 0, 0.4984, 0.4354]], "relaxed_in": "r²SCAN+rVV10", "starting_structure": "a calculated one from the Alexandria database"}, "values": {"sites": {"Sn": {"isomer_shift_mm_per_s": 1.52, "quadrupole_splitting_mm_per_s": 0.51, "Vzz_1e21_V_per_m2": -6.07, "asymmetry": 0.34, "Vzz_axis": "along b (towards a neighbouring Se)"}}}, "ground_state": {"method": "r²SCAN+rVV10", "program": "dft", "energy_above_hull_meV_per_atom": 94, "magnetic_order": "none"}, "notes_on_the_results": {"notes": ["By Löwdin's projections, Sn's valence shell holds 1.28 s and 2.03 p electrons, of which the p orbital along the axis of Vzz holds 0.69 electrons, and the two across it 0.67 each on average. These counts move charge from anions to cations, so they compare only between sites with like neighbours, and to about 0.03 electron. So small an imbalance says little about the gradient. In a few test crystals an s electron was worth about +3.6 mm/s of shift, and a p electron −0.4."]}, "run_times": {"this_property": ["r²SCAN+rVV10 single point with electric field gradients, 2 runs (18 atoms): 54 s (180 k-points) and 67 s (432 k-points) on 16 vCPUs.", "r²SCAN+rVV10 single point (18 atoms, 180 k-points): 1.7 min on 16 vCPUs (AMD EPYC).", "Together these used 60 vCPU-minutes."]}}